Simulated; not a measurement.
{"formula": "Sc5AsSe5", "space_group": "C2/m", "property": "optical response and colour of a metal", "method": {"name": "r²SCAN", "program": "dft", "known_error": "In our tests on 21 metals, its reflectance near 633 nm missed the measured one by 4 percentage points in the median, but by 19 to 28 in copper, TiN and AuAl₂, and in an earlier test by 38 in VN."}, "notes": ["The spectrum is that of independent particles, without local fields or spin–orbit coupling. The free electrons' damping isn't calculated, but taken as 0.1 eV. The transitions between bands are smeared by 0.1 eV, and their lifetimes, which would smooth peaks and dips, are left out.", "A reflectance is a flat surface's at normal incidence, and the colour is that of its mirror reflection in daylight. They and ε are means over polarisations. The film is free-standing and has that mean ε, and the sunlight is AM1.5G. The sphere is far smaller than the wavelength, and a value for a range is a mean over photon energy.", "The lowest plasmon is taken as the first energy at which ε₁ rises through zero with an ε₂ under 2, or under 5 if that zero is sharp. The strongest peak of energy loss can lie far higher."], "values": {"unscreened_plasma_energy_of_free_electrons_eV": 3.46, "least_unscreened_plasma_energy_over_polarisations_eV": 2.96, "polarisation_of_plasmon_and_onset": "in the direction in which the crystal conducts best", "lowest_plasmon_eV": 1.31, "interband_onset_eV": null, "width_of_clear_window_above_plasmon_eV": 0.0, "reflectance_percent": {"450 nm": 31, "550 nm": 24, "633 nm": 20, "650 nm": 19}, "permittivity_at_633_nm": {"ε1": 5.8, "ε2": 2.4}, "interband_ε2": {"0.5 eV": 7.1, "0.75 eV": 11, "1 eV": 5.6, "1.25 eV": 2.6, "1.5 eV": 1.6, "2 eV": 2.3, "3 eV": 7.9, "5 eV": 8.1}, "colour_CIELAB": {"L*": 56, "a*": -2, "b*": -11, "C*": 11}, "sunlight_absorbed_by_an_opaque_piece_percent": 65, "daylight_through_a_10_nm_film_percent": 67, "width_of_hyperbolic_range_eV": 0.0, "absorption_of_a_small_sphere_in_water_um2_per_um3": {"400 to 700 nm": 7.0, "700 to 1350 nm": 16}, "mean_interband_ε2_from_800_to_2500_nm": 5.8}, "structure": {"cell": {"a": 12.175, "b": 5.445, "c": 7.668, "beta": 108.36}, "sites": [["Sc", "2a", 0, 0, 0], ["Sc", "4i", 0.3379, 0, 0.6681], ["Sc", "4i", 0.3402, 0, 0.1714], ["As", "2b", 0, 0.5, 0], ["Se", "2d", 0, 0.5, 0.5], ["Se", "4i", 0.1686, 0, 0.334], ["Se", "4i", 0.1694, 0, 0.8357]], "relaxed_in": "r²SCAN", "starting_structure": "a calculated one from the Alexandria database"}, "ground_state": {"method": "r²SCAN", "program": "dft", "energy_above_hull_meV_per_atom": 0, "magnetic_order": "none"}, "notes_on_the_results": {"notes": ["The free electrons' plasma energy is 3.46 eV (3.8 along b, 3.6 at 30° from c and 3.0 at 11° from a). The plasmon is given for light polarised in the direction in which the crystal conducts best. With the transitions between bands, the lowest plasmon lies at 1.31 eV, where that polarisation's ε₁ rises through zero and ε₂, with the free electrons' part, is 1.9.", "Up to 8 eV, the mean ε₂ of the transitions between bands has local peaks of 10 at 0.7 eV and 9.8 at 3.4 eV. For light polarised in the direction in which the crystal conducts best, the ε₂ of the transitions between bands is already over 1 at 0.3 eV, the lowest energy that is looked at, so no onset is given. It is over 1 at the plasmon, so no clear window, in which it would stay under 1, opens there.", "Between 0.5 and 5 eV, a small sphere of it in water absorbs with its most prominent peak at 1.16 eV, where its cross-section for each volume is 32 μm² per μm³ and ε is −2.6 + 2.2i for the polarisation that absorbs most. By 5 eV that cross-section has risen further, to 46. The sphere's plasmon needs ε₁ near −3.5 and a small ε₂.", "From 7.27 eV to 7.64 eV, ε₁ is negative for one polarisation and positive for another, and that is the widest of several such stretches. But to count as hyperbolic it has to be larger in size than ε₂ in both, and no such range is 0.05 eV wide. Within that stretch it comes nearest at 7.46 eV, where ε is −0.37 + 5.6i perpendicular to the ab plane and 0.39 + 5.7i along a."]}, "run_times": {"this_property": ["r²SCAN single point with independent-particle optics (11 atoms, 240 k-points, 94 empty bands): 36 min on 16 vCPUs (AMD EPYC)."]}}